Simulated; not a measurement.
{"formula": "BaAg2GaSn", "space_group": "P4/nmm", "property": "relaxed structure and formation energy", "method": {"name": "r²SCAN", "program": "dft", "known_error": "On alloys and other crystals with few anions or none in our tests, it missed measured formation enthalpies by 0.05 eV per atom and volumes by 1.5% on average. Its competing phases and elements may have used any of our builds. Put on one zero, their energies agreed within 0.13 meV per atom in nine of ten, but about one magnetic run in fifty ended in another state."}, "notes": ["A learned potential took the relaxation's first steps, and DFT finished it. No distortion of lower symmetry was looked for, except any that an order of spins or orbitals brings, so the crystal may be unstable against one.", "The values with spin–orbit coupling rest on a further run, with no atom moved. All the others leave it out.", "The hull is built from a list of measured and predicted phases of these elements, in the same method. Most of those were relaxed by a learned potential and then loosely by DFT, which in a few left the potential's cell as it was.", "In our tests the cohesive energies of 22 transition metals missed by 0.4 eV per atom on average, and a compound carries its elements' errors in proportion.", "The states at the Fermi level are averaged over about 0.1 eV.", "A label such as Ag1 counts that element's sites, in the structure's order.", "The formation energy is relative to bcc Ba, fcc Ag, α-Ga and grey Sn.", "Our list of phases has no other structure of this formula, so none was compared.", "r²SCAN puts grey tin, the reference for Sn, about 0.1 eV per atom too far below white tin, the metal (against the real difference in Mehl et al., arXiv:2010.07168). So a metal's formation energy can be about 0.1 eV too high for each Sn atom, as our fit to measured intermetallics also finds, with a wide scatter. That changes its energy above the hull only where elemental Sn is a competing phase."], "structure": {"origin_choice": 2, "cell": {"a": 4.78, "c": 10.973}, "sites": [["Ba", "2c", 0.25, 0.25, 0.2412], ["Ag", "2a", 0.75, 0.25, 0], ["Ag", "2c", 0.25, 0.25, 0.651], ["Ga", "2c", 0.25, 0.25, 0.8937], ["Sn", "2b", 0.75, 0.25, 0.5]], "relaxed_in": "r²SCAN", "before_relaxation": {"source": "a calculated one from the Open Quantum Materials Database", "space_group": "P4/nmm", "origin_choice": 2, "cell": {"a": 4.843, "c": 11.053}, "sites": [["Ba", "2c", 0.25, 0.25, 0.2403], ["Ag", "2a", 0.75, 0.25, 0], ["Ag", "2c", 0.25, 0.25, 0.6486], ["Ga", "2c", 0.25, 0.25, 0.8922], ["Sn", "2b", 0.75, 0.25, 0.5]]}}, "values": {"formation_energy_eV_per_atom": -0.349, "energy_above_hull_meV_per_atom": 65, "cohesive_energy_eV_per_atom": 3.12, "band_gap_eV": 0.0, "states_at_fermi_level_per_eV_per_atom": 0.54, "unenhanced_sommerfeld_coefficient_mJ_per_K2_per_mol_of_atoms": 1.27, "density_g_per_cm3": 7.17, "volume_Å3_per_atom": 25.07, "magnetic_order": "none", "formation_energy_with_spin_orbit_eV_per_atom": -0.349, "band_gap_with_spin_orbit_eV": 0.0, "states_at_fermi_level_with_spin_orbit_per_eV_per_atom": 0.53, "dimensions_of_bonding": 3, "is_polar": false, "nearest_neighbours_Å": {"Ag–Ga": 2.66, "Ag–Sn": 2.91, "Ba–Ag": 3.57}, "neighbours": {"Ba": "8 Ag (4 at 3.57 and 4 at 3.58 Å), 5 Ga (4 at 3.69 and 1 at 3.81 Å) and 4 Sn at 3.71 Å", "Ag1": "4 Ga at 2.66 Å, 4 Ag at 3.38 Å and 4 Ba at 3.57 Å", "Ag2": "1 Ga at 2.66 Å, 4 Sn at 2.91 Å and 4 Ba at 3.58 Å", "Ga": "5 Ag at 2.66 Å and 5 Ba (4 at 3.69 and 1 at 3.81 Å)", "Sn": "4 Ag at 2.91 Å, 4 Sn at 3.38 Å and 4 Ba at 3.71 Å [distorted cuboctahedron]"}, "lowest_mixture_of_other_formulas": [{"formula": "Ba2AgSn3", "space_group": "Fddd", "share_of_atoms": 0.3, "formation_energy_eV_per_atom": -0.662, "structure_is_by_analogy": true}, {"formula": "Ag", "share_of_atoms": 0.3}, {"formula": "BaGa4", "space_group": "I4/mmm", "share_of_atoms": 0.25, "formation_energy_eV_per_atom": -0.509, "structure_is_from": "the Materials Project"}, {"formula": "BaAgSn", "space_group": "Imm2", "share_of_atoms": 0.15, "formation_energy_eV_per_atom": -0.583, "structure_is_from": "OQMD"}], "energy_above_that_mixture_meV_per_atom": 65}, "notes_on_the_results": {"notes": ["No lower state came from starting with parallel spins."]}, "run_times": {"relaxation_and_ground_state": ["The learned potential PET-MAD, first guess at the structure, which DFT may not use (10 atoms): 12 s on 4 vCPUs (AMD EPYC).", "r²SCAN single point, 5 runs (10 atoms): from 18 s (128 k-points, spin-polarised, light settings) to 29 s (384 k-points) on 4 vCPUs (Intel Xeon), summing to 1.9 min.", "r²SCAN relaxation (10 atoms, 144 k-points, 5 steps): 53 s on 4 vCPUs (Intel Xeon).", "r²SCAN relaxation (10 atoms, 384 k-points, 5 steps): 24 s on 16 vCPUs (Intel Xeon).", "r²SCAN single point with band energies (10 atoms, 192 k-points, bands at 101 k-points): 12 s on 16 vCPUs (Intel Xeon).", "r²SCAN single point with density of states (10 atoms, 72 k-points, 576-point k-mesh for the density of states): 30 s on 4 vCPUs (Intel Xeon).", "r²SCAN+SOC single point with density of states (10 atoms, 72 k-points, 576-point k-mesh for the density of states): 39 s on 16 vCPUs (Intel Xeon).", "Together these used 34 vCPU-minutes."]}}